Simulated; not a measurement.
{"formula": "ZnMnFe4O8", "space_group": "F-43m", "property": "refractive index and optical absorption", "method": {"name": "r²SCAN+U by independent particles, moved to HSE06's gap, without excitons, local fields, phonons or spin–orbit coupling", "program": "dft", "known_error": "We have no test on magnets, and in our tests on 54 other crystals with direct gaps over 1.2 eV, it missed the refractive index measured below the gap by 3% on average."}, "notes": ["In a magnet one shift for all transitions is crude, and those within an ion's own shell, which colour many such crystals, are missing.", "The onsets share the error of HSE06's gap. In our tests on 44 magnetic insulators of 3d metals, HSE06 missed the measured gap, mostly an edge of absorption, by 0.7 eV on average, and was usually too wide.", "The remaining notes are on the crystal's structure and ground state.", "In our tests on oxides, the gap in r²SCAN with a U missed measured ones by 0.5 eV on average, and was about as often too wide as too narrow.", "r²SCAN+U can choose the wrong magnetic order, or give one to a crystal that really has none."], "caution": "Some of these results are doubtful; see the notes after them.", "values": {"refractive_index_at_long_wavelengths": 2.24, "electronic_permittivity": 5.04, "refractive_index_at_589_nm": 2.44, "abbe_number": null, "onset_of_direct_absorption_at_1_per_μm_eV": 2.38, "onset_above_band_gap_eV": 0.43, "onset_of_direct_absorption_at_10_per_μm_eV": 2.88, "direct_absorption_at_589_nm_per_μm": 0.29, "efficiency_of_an_ideal_solar_cell_0.5_μm_thick_by_direct_absorption_percent": 14.1}, "structure": {"cell": {"a": 8.492}, "sites": [["Zn", "4a", 0, 0, 0], ["Mn", "4c", 0.25, 0.25, 0.25], ["Fe", "16e", 0.6247, 0.6247, 0.6247], ["O", "16e", 0.3862, 0.3862, 0.3862], ["O", "16e", 0.8652, 0.8652, 0.8652]], "relaxed_in": "r²SCAN+U (U = 1.7 eV on Mn and 2.5 eV on Fe)", "starting_structure": "a calculated one from the Materials Project"}, "ground_state": {"method": "r²SCAN+U", "program": "dft", "energy_above_hull_meV_per_atom": 0, "magnetic_order": "ferrimagnetic"}, "notes_on_the_results": {"notes": ["Every transition is moved up by 0.62 eV, which makes the least direct gap 1.95 eV, as in HSE06. That is also its band gap.", "The transition across r²SCAN+U's least direct gap, at Γ, is weak: its Kane energy 2|p|²/m is 0.04 eV, as a mean over polarisations. Several states lie at each end, and the Kane energy is summed over those at one end. The first transition at that point whose mean Kane energy is 1 eV or more lies 0.74 eV higher.", "Direct absorption that is under 1 per μm, but can still matter in a thick piece, begins at the least direct gap of 1.95 eV.", "Up to 9 eV, the mean ε₂, smoothed, has peaks of 3.0 at 3.5 eV, 6.0 at 4.4 eV, 4.4 at 5.5 eV and 5.6 at 6.3 eV.", "Light of 589 nm lies above the direct gap, so the index there is the real part of a complex one, which we haven't tested and which can change fast with the wavelength. The index rises by 0.2111 from 656 to 486 nm, for an Abbe number of 6.8, which doesn't count, since the crystal absorbs at or near those wavelengths.", "Sunlight (AM1.5G) offers 15.8 mA/cm² above the band gap of 1.95 eV, of which a film 500 nm thick on a mirror, with no reflection at its front, absorbs 9.4. With only the radiative loss of a perfect absorber with that gap, a film's efficiency would be 14.1%."]}, "run_times": {"this_property": ["HSE06 single point (14 atoms, 4×4×4 k-mesh, spin-polarised): 24 s on 16 vCPUs (Intel Xeon 6975P-C).", "r²SCAN+U single point with independent-particle optics, 2 runs (14 atoms, 6×6×6 k-mesh, spin-polarised): 43 s (1 k-point for the optics, 43 empty bands) and 6.2 min (62 empty bands) on 4 vCPUs (AMD EPYC).", "Together these used 34 vCPU-minutes."]}}